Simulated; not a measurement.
{"formula": "BaZn2F6", "space_group": "P-31m", "property": "Bader charges", "method": {"name": "r²SCAN, with Bader's analysis of the density", "program": "our DFT code", "known_error": "In our tests on over 100 crystals, our DFT code's and VASP's mean charges of an element differed by 0.01 e in the median, and by about 0.3 e at most, in perchlorates, where our DFT code's match a calculation with all the electrons."}, "notes": ["A Bader charge is not an oxidation state: in a salt it's usually smaller, and in an alloy it also counts how the atoms share the space.", "Our own script averages the atoms' charges, and gives any maximum of the density on a bond between two like atoms of a non-metal or metalloid to those atoms.", "The remaining notes are on the crystal's structure and ground state.", "The gap of a halide in r²SCAN is typically 25 to 35% too narrow, by our tests."], "structure": {"cell": {"a": 5.37, "c": 5.565}, "sites": [["Ba", "1a", 0, 0, 0], ["Zn", "2d", "1/3", "2/3", 0.5], ["F", "6k", 0.3799, 0, 0.2948]], "relaxed_in": "r²SCAN", "starting_structure": "a calculated one from the Alexandria database"}, "values": {"mean_charges_e": {"Ba": 1.77, "Zn": 1.51, "F": -0.8}, "mean_basin_volumes_Å3": {"Ba": 26.1, "Zn": 8.6, "F": 15.7}}, "ground_state": {"method": "r²SCAN", "program": "our DFT code", "energy_above_hull_meV_per_atom": 24, "magnetic_order": "none"}, "run_times": {"this_property": ["Our DFT code, r²SCAN single point with Bader charges (9 atoms, 7×7×7 k-mesh): 5 s on 4 vCPUs (AMD EPYC)."]}}